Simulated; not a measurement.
{"formula": "Ba2VO4", "space_group": "P2_1/c", "property": "band gap", "method": {"name": "HSE06, without phonons or spin–orbit coupling", "program": "dft", "known_error": "In our tests on seven magnetic oxides of Ti or V, HSE06's gap was 0.9 to 2.2 eV wider than the measured one."}, "notes": ["Excitations within a partly filled d shell can absorb light far below this gap.", "Coordinates of k are in the reciprocal axes of the conventional cell.", "The remaining notes are on the crystal's structure and ground state.", "r²SCAN+U can choose the wrong magnetic order, or give one to a crystal that really has none.", "A U can give moments to a compound with one d electron that really has none, as it does the metal SrVO₃, and VO₂, whose ions really pair."], "caution": "The crystal's structure or ground state is in some doubt; see the notes after the results.", "structure": {"cell": {"a": 6.129, "b": 7.69, "c": 11.643, "beta": 117.85}, "sites": [["Ba", "4e", 0.0266, 0.0043, 0.3029], ["Ba", "4e", 0.3154, 0.6564, 0.575], ["V", "4e", 0.3401, 0.2193, 0.5816], ["O", "4e", 0.1421, 0.178, 0.1353], ["O", "4e", 0.2467, 0.1739, 0.9268], ["O", "4e", 0.2905, 0.5078, 0.0825], ["O", "4e", 0.3358, 0.7407, 0.3316]], "relaxed_in": "r²SCAN+U (U = 1 eV on V)", "starting_structure": "a guess, made by putting other elements into another crystal's structure, and relaxing or resizing it with learned potentials"}, "values": {"band_gap_eV": 2.71, "gap_type": "indirect, but nearly direct", "valence_top_at": "zone-boundary point k = (0.5, 0.5, −0.5)", "conduction_bottom_at": "Γ", "least_direct_gap_eV": 2.72, "least_direct_gap_at": "Γ", "sizes_of_the_largest_moments_within_atomic_spheres_μB": {"V": 0.69}}, "ground_state": {"method": "r²SCAN+U", "program": "dft", "energy_above_hull_meV_per_atom": 0, "band_gap_eV": 1.14, "magnetic_order": "antiferromagnetic", "kind_of_order_is_decided_in_this_method": false}, "notes_on_the_results": {"notes": ["The remaining notes are on the crystal's structure and ground state.", "The crystal's relaxation began in space group Pna2_1 with 28 atoms in the primitive cell, and didn't keep that symmetry.", "The lowest calculated mixture of competing phases rests on the fitted energy of V, with which that metal's compounds are usually off by 0.1 eV for each of its atoms, and seldom by over 0.3. Alloys and other metal-rich compounds of V are left out in r²SCAN+U, and one of them might lower the mixture.", "The magnetic order is undecided, since the lowest states are too close to rank with confidence.", "The gap depends on the order: in r²SCAN+U and on the same k-points, another state, with a net moment of 1.0 μB per formula unit, has a gap that is 0.13 eV narrower."]}, "run_times": {"this_property": ["HSE06 single point with band energies (28 atoms, 18 k-points, bands at 7 k-points, spin-polarised): 3.7 min on 16 vCPUs (AMD EPYC)."]}}